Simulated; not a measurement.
{"formula": "Pt3Ag", "space_group": "P4/mmm", "property": "electric field gradients and quadrupole couplings", "method": {"name": "r²SCAN", "program": "dft", "known_error": "In our tests on 74 crystals, none a known magnet or with a U, 83 quadrupole couplings lay typically 10% from the measured ones, but small ones can be far off, and in four salts with nearly degenerate d orbitals Fe's Mössbauer splittings were mostly 1.6 to 3 times too large."}, "notes": ["Spin–orbit coupling is left out, which can move the gradients at and beside Pt. In our tests it moved some heavy elements' by next to nothing, and Bi's in Bi₂Se₃ by over half.", "The gradients are those of the magnetic state, whose order, uneven filling of the orbitals or slight distortion can give a site a gradient or an asymmetry that the structure's symmetry forbids."], "caution": "Some of these results are doubtful; see the notes after them.", "structure": {"cell": {"a": 2.773, "c": 8.186}, "sites": [["Pt", "1a", 0, 0, 0], ["Pt", "2h", 0.5, 0.5, 0.2408], ["Ag", "1b", 0, 0, 0.5]], "relaxed_in": "r²SCAN", "starting_structure": "a calculated one from the Alexandria database"}, "values": {"sites": null}, "ground_state": {"method": "r²SCAN", "program": "dft", "energy_above_hull_meV_per_atom": 51, "magnetic_order": "antiferromagnetic", "kind_of_order_is_decided_in_this_method": false}, "notes_on_the_results": {"notes": ["The gradients are for atoms at rest. Vzz is the tensor's principal value of largest size, in 10²¹ V/m², and η its asymmetry. A site's number counts its element's sites in the structure's order. None is given as a value, since a gradient at Pt didn't settle.", "The gradient at Pt1 didn't settle, since its Vzz of about +1.85 changes by 0.49 on a coarser mesh of k-points.", "At Pt2, Vzz = −0.91 along c and η = 0. A coarser mesh of k-points changes it by 10%.", "By Löwdin's projections, Pt2's d orbitals hold 9.04 electrons, and dxy + dx²−y² − (dxz + dyz)/2 − dz² is −0.11, with z along the axis of Vzz. These counts move charge from anions to cations, so they compare only between sites with like neighbours, and to about 0.03 electron. A positive imbalance makes Vzz more positive, but uneven p orbitals, which aren't counted, often outweigh it.", "Vzz at other sites: Ag −3.00.", "At another element's site that isn't called unsure, a coarser mesh of k-points may change the gradient by up to a quarter, or by 0.04 × 10²¹ V/m² where it is small.", "The remaining notes are on the crystal's structure and ground state.", "Another structure of this formula, one from Alexandria in space group R-3m, lies 24 meV per atom below the crystal.", "Another structure of this formula, one from the Materials Project in space group Pm-3m, lies 7 meV per atom below the crystal.", "The magnetic order is undecided, since the lowest states are too close to rank with confidence. DFT often gives a metal weak moments that the real one lacks, so this one's may not be real.", "Spin–orbit coupling takes the ground state's density of states at the Fermi level from 1.00 to 1.29 per eV per atom. So large a change may come from a sharp peak, and is then unreliable.", "The moments vanish in a run with spin–orbit coupling, so the magnetic order that is given may exist only without it."]}, "run_times": {"this_property": ["r²SCAN single point with electric field gradients, 2 runs (8 atoms, spin-polarised, 800 eV cutoff): 45 s (1,536 k-points) and 1.7 min (3,174 k-points) on 16 vCPUs (Intel Xeon).", "r²SCAN single point (8 atoms, 1,734 k-points, spin-polarised): 36 s on 16 vCPUs (Intel Xeon).", "Together these used 49 vCPU-minutes."]}}